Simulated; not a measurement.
{"formula": "K2MnAuBr6", "space_group": "I4/m", "property": "band gap", "method": {"name": "HSE06, without phonons or spin–orbit coupling, but for the values that name the coupling", "program": "dft", "known_error": "In our tests on 44 magnetic insulators of 3d metals, HSE06 missed the measured gap, mostly an edge of absorption, by 0.7 eV on average, and was usually too wide."}, "notes": ["The least direct gap is taken within one spin.", "HSE06's band edges were sought on its k-mesh, at points where the ground state's bands lie at or near their edges, and where its own levels pointed to a narrower gap. So a place that symmetry doesn't fix is usually taken from those bands, and is only rough.", "HSE06 can hold up moments and open a false gap in a compound that is really a metal, as many with one d electron or a mixed valence are.", "That is with the moments along c, and is only an estimate, since a magnet's band edges may be other states in the two methods.", "Coordinates of k are in the reciprocal axes of the conventional cell.", "The remaining notes are on the crystal's structure and ground state.", "r²SCAN+U+rVV10 can choose the wrong magnetic order, or give one to a crystal that really has none."], "caution": "The crystal's structure or ground state is in some doubt; see the notes after the results.", "values": {"band_gap_eV": 0.92, "gap_type": "indirect", "valence_top_at": "near k = (0.18, 0.01, 0)", "conduction_bottom_at": "near k = (0.5, 0, 0.1)", "least_direct_gap_eV": 1.11, "least_direct_gap_at": "near k = (0.45, 0, 0.02)", "band_gap_with_spin_orbit_eV": 0.94, "sizes_of_the_largest_moments_within_atomic_spheres_μB": {"Mn": 4.42, "Au": 0.34}}, "structure": {"cell": {"a": 7.188, "c": 11.51}, "sites": [["K", "4d", 0, 0.5, 0.25], ["Mn", "2a", 0, 0, 0], ["Au", "2b", 0, 0, 0.5], ["Br", "4e", 0, 0, 0.2239], ["Br", "8h", 0.1881, 0.3227, 0]], "relaxed_in": "r²SCAN+U+rVV10 (U = 1.7 eV on Mn)", "starting_structure": "a calculated one from the Alexandria database"}, "ground_state": {"method": "r²SCAN+U+rVV10", "program": "dft", "energy_above_hull_meV_per_atom": 68, "band_gap_eV": 0.39, "band_gap_with_spin_orbit_eV": 0.41, "magnetic_order": "ferrimagnetic", "kind_of_order_is_decided_in_this_method": false}, "notes_on_the_results": {"notes": ["At their nearest, the two edges' k-points lie 0.29 Å⁻¹ apart.", "Both edges belong to the majority spin.", "The gap with spin–orbit coupling is HSE06's, plus the 0.02 eV that the coupling adds to the gap in r²SCAN+U+rVV10 on this structure.", "The remaining notes are on the crystal's structure and ground state.", "The crystal's relaxation moved far from the starting structure.", "The crystal's relaxation began in space group P-1 with 10 atoms in the primitive cell, and ended within 0.03 Å of the higher symmetry of space group I4/m.", "The magnetic order is undecided, since the lowest states are too close to rank with confidence.", "The gap depends on the order: in r²SCAN+U+rVV10 and on the same k-points, another state, with opposed spins and no net moment, has a gap that is 0.15 eV wider."]}, "run_times": {"this_property": ["HSE06 single point with band energies, 2 runs (10 atoms, 3×3×3 k-mesh, bands at 14 k-points, spin-polarised): 34 to 53 s each on 16 vCPUs.", "PBEsol+U single point, 2 runs (10 atoms, 12 k-points, spin-polarised): 9 to 12 s each on 4 vCPUs (Intel Xeon).", "PBEsol+U search for the lowest filling of the orbitals (10 atoms, 12 k-points, spin-polarised, light settings): 13 s on 4 vCPUs (Intel Xeon).", "Together these used 25 vCPU-minutes."]}}